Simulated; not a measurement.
{"formula": "SbO(PO4)", "space_group": "C2/c", "property": "Mössbauer parameters", "of": {"nucleus": "121Sb"}, "method": {"name": "r²SCAN", "program": "dft", "known_error": "In our tests its isomer shifts missed 16 measured ones by 0.5 mm/s on average, and its quadrupole couplings missed 83 measured ones of various elements, three of them Sb's, by 10% in the median."}, "notes": ["The parameters are for atoms at rest. The coupling is eQVzz, for a tabulated quadrupole moment Q of −543 mb (Stone, IAEA, INDC(NDS)-0833, 2021).", "The isomer shift is against InSb, from the density at the nucleus by a straight line that is fitted to measured shifts. In our tests that line put InSb itself at +0.47 mm/s, and not at zero. How well it ranks similar crystals hasn't been tested.", "Spin–orbit coupling is left out, which can move the gradients at and beside Sb. In our tests it moved some heavy elements' by next to nothing, and Bi's in Bi₂Se₃ by over half.", "The remaining notes are on the crystal's structure and ground state.", "The gap in r²SCAN is typically 20 to 30% too narrow, by our tests."], "caution": "The crystal's structure or ground state is in some doubt; see the notes after the results.", "structure": {"cell": {"a": 6.793, "b": 8.09, "c": 7.059, "beta": 115.98}, "sites": [["Sb", "4a", 0, 0, 0], ["P", "4e", 0, 0.3322, 0.25], ["O", "4e", 0, 0.9097, 0.25], ["O", "8f", 0.0904, 0.2233, 0.1272], ["O", "8f", 0.1837, 0.4424, 0.4034]], "relaxed_in": "r²SCAN", "starting_structure": "a measured one from the Crystallography Open Database"}, "values": {"sites": {"Sb": {"isomer_shift_mm_per_s": 9.22, "quadrupole_coupling_mm_per_s": 8.49, "Vzz_1e21_V_per_m2": -19.4, "asymmetry": 0.43, "Vzz_axis": "towards a neighbouring O"}}}, "ground_state": {"method": "r²SCAN", "program": "dft", "energy_above_hull_meV_per_atom": 0, "magnetic_order": "none"}, "notes_on_the_results": {"notes": ["By Löwdin's projections, Sb's valence shell holds 0.93 s and 1.67 p electrons, of which the p orbital along the axis of Vzz holds 0.57 electrons, and the two across it 0.55 each on average. These counts move charge from anions to cations, so they compare only between sites with like neighbours, and to about 0.03 electron. So small an imbalance says little about the gradient. In a few test crystals an s electron was worth about −19 mm/s of shift, and a p electron +1.", "The remaining notes are on the crystal's structure and ground state.", "Learned potentials relaxed some other structures of this formula and put them higher, and DFT didn't calculate them, so one may still be lower."]}, "run_times": {"this_property": ["r²SCAN single point with electric field gradients (14 atoms, 245 k-points): 4 s on 16 vCPUs (AMD EPYC).", "r²SCAN single point (14 atoms, 245 k-points): 6 s on 16 vCPUs (Intel Xeon).", "Together these used 2.7 vCPU-minutes."]}}